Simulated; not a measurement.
{"material": "amorphous As₃₇Ge₂₈Te₃₅", "family": "selector and phase-change alloys", "design": {"base": "Ge", "second": "Te", "second_percent": 35, "third": "As", "third_percent": 37, "fourth": null, "fourth_percent": 0}, "nominal_atomic_percent": {"As": 37.0, "Ge": 28.0, "Te": 35.0}, "method": "One cell of this glass, which learned potentials quenched from the melt and DFT then relaxed. One cell's values scatter about the glass's. The melts were cooled under a load, which was chosen to bring six trial glasses near their measured densities. So fast a quench leaves more disorder than a real glass has, and the composition may really crystallise or unmix. VASP then calculated the cells in r²SCAN+rVV10 at one k-point, without spin. A cell counts as relaxed if no force is over 0.15 eV/Å. A learned potential proposes how the ions follow a strain or a field, and directions in which it slides are pinned. That can leave one cell's modulus a fifth too high. The moduli are Voigt's averages, an upper bound. Neighbours are counted within 0.4 Å of the sum of their covalent radii but not across four-membered rings, and their means are over the atoms. The mean bond length averages each kind of bond's median. The formation energy is from the elements' crystals and molecules, whose runs had their own cutoff and k-meshes, with no correction. The electrons' responses are plain r²SCAN's. The spectrum is of independent electrons on a finer mesh, with the empty bands raised by HSE06's shift. Tauc's line is fitted where α is 100,000 to 400,000 per cm. The index is at 1550 nm, from that spectrum alone. The index leaves out the defects' absorption, below the Tauc gap or under 0.25 eV in r²SCAN. A nearly gapless cell's index can be a fifth from the others'.", "check_against_measurements": {"summary": "Against measurements on chalcogenide films and glasses, this method's mean error, and its root-mean-square error in a change, were: density 3% low and 4% (32 cases, and 1 with no value); Young's modulus 14% low and 20% (32 cases); index 7% high and 11% (18 cases); dielectric constant κ 4% high and 24% (8 cases, and 2 with no value); Tauc gap 22% low and 29% (27 cases). Over amorphous materials of all sorts, they were 1% high and 2% for 50 bond lengths, and 1% high and 13% for 53 coordination numbers. Between like materials the Tauc gap did no better than predicting no change. There were too few cases to judge dielectric constant κ. No formation energy or thermal conductivity was compared.", "properties": {"density": {"bar": "met", "least_change_taken_as_resolved": "10%"}, "Young's modulus": {"bar": "missed, with an error in a change of 20%, against a bar of 13% and 44% for predicting no change", "least_change_taken_as_resolved": "22%"}, "refractive index": {"bar": "missed, with an error in a change of 11%, against a bar of 3.5% and 22% for predicting no change", "least_change_taken_as_resolved": "13%"}, "mean bond length": {"bar": "missed, with an error in a change of 2.7% among films, against a bar of 2% and 22% for predicting no change", "least_change_taken_as_resolved": "4%"}, "mean coordination number": {"bar": "missed, with an error in a change of 13% (15% among films), against a bar of 10% and 69% for predicting no change", "least_change_taken_as_resolved": "17%"}}, "failed": {"Tauc gap, between like materials": "an error in a change of 29%, against a bar of 9% and 24% for predicting no change"}}, "atoms_in_the_cell": {"As": 36, "Ge": 27, "Te": 34}, "density_g_per_cm3": 5.265, "youngs_modulus_gpa": 29.35, "mean_coordination": 2.928, "mean_bond_length_angstrom": 2.578, "formation_energy_ev_per_atom": 0.085, "bulk_modulus_gpa": 20.916, "shear_modulus_gpa": 11.591, "failures": [], "structure_from_the_learned_potential": {"cubic_cell_side_angstrom": 14.159, "positions_angstrom": {"As": [[10.908, 3.003, 8.374], [0.144, 11.795, 6.788], [11.854, 6.539, 12.107], [11.161, 3.164, 10.808], [9.897, 11.311, 0.802], [1.755, 1.955, 3.435], [3.282, 10.956, 8.939], [6.073, 4.024, 2.08], [2.974, 8.442, 8.784], [10.937, 0.804, 13.289], [7.452, 2.784, 12.779], [9.676, 5.054, 1.468], [8.579, 0.479, 9.65], [1.921, 8.674, 6.492], [7.743, 10.774, 13.769], [1.165, 11.739, 10.096], [5.798, 13.411, 7.072], [6.101, 5.585, 11.053], [0.401, 12.758, 1.943], [1.977, 13.661, 3.639], [12.641, 4.741, 8.091], [10.136, 5.362, 10.776], [12.779, 0.291, 1.966], [5.316, 7.937, 8.101], [2.582, 5.503, 1.805], [3.957, 8.048, 5.24], [4.612, 6.038, 12.946], [8.505, 6.61, 14.119], [9.124, 12.336, 10.435], [0.163, 2.191, 1.591], [4.211, 11.626, 1.221], [4.088, 5.563, 5.324], [0.523, 13.959, 5.606], [7.144, 13.149, 13.25], [2.519, 11.114, 6.551], [6.853, 11.326, 10.006]], "Ge": [[9.254, 13.625, 0.285], [6.28, 13.653, 9.539], [7.934, 5.134, 3.263], [6.326, 10.388, 1.62], [0.524, 2.451, 8.11], [0.685, 5.79, 3.345], [1.501, 11.62, 12.57], [8.103, 3.177, 0.946], [7.025, 2.574, 6.071], [14.106, 2.519, 5.203], [4.781, 5.514, 7.728], [9.348, 1.712, 11.645], [1.201, 5.042, 11.365], [10.624, 9.356, 9.09], [3.403, 7.688, 2.819], [11.45, 6.699, 7.207], [3.646, 2.785, 10.469], [0.899, 6.537, 0.209], [10.027, 8.701, 3.65], [13.344, 6.13, 10.116], [11.372, 11.105, 12.935], [5.719, 7.987, 2.06], [8.184, 5.092, 12.244], [2.212, 13.937, 9.913], [6.621, 14.053, 3.61], [6.219, 6.045, 0.644], [14.033, 7.76, 2.065]], "Te": [[5.403, 13.965, 0.914], [1.736, 9.579, 2.283], [9.107, 7.63, 7.872], [6.667, 10.945, 7.407], [4.444, 0.058, 11.317], [2.754, 0.743, 7.582], [9.1, 3.928, 5.219], [6.971, 7.337, 4.283], [11.664, 6.801, 4.671], [6.266, 8.134, 10.574], [1.702, 7.549, 12.118], [3.907, 10.566, 13.031], [1.45, 5.28, 5.793], [13.493, 10.457, 4.704], [12.055, 13.282, 11.645], [0.994, 1.862, 10.913], [6.482, 3.614, 8.427], [13.081, 8.415, 8.578], [4.918, 2.226, 4.705], [12.945, 3.968, 3.043], [8.136, 0.194, 6.249], [3.453, 3.69, 13.079], [10.802, 11.029, 4.75], [10.499, 11.777, 8.255], [13.688, 10.083, 13.509], [12.27, 0.424, 4.531], [13.295, 4.696, 13.484], [11.624, 8.372, 1.451], [8.946, 1.056, 2.378], [1.47, 13.888, 13.944], [7.324, 11.298, 3.797], [2.516, 4.96, 8.915], [9.958, 9.28, 11.579], [12.409, 0.855, 8.118]]}}, "structure_relaxed_by_dft": {"cubic_cell_side_angstrom": 14.157, "positions_angstrom": {"As": [[10.872, 2.958, 8.286], [0.117, 11.813, 6.786], [11.801, 6.597, 11.966], [11.173, 3.161, 10.731], [9.952, 11.289, 0.763], [1.719, 2.008, 3.501], [3.324, 10.945, 8.959], [6.114, 3.998, 2.098], [3.007, 8.446, 8.779], [10.979, 0.825, 13.307], [7.47, 2.771, 12.761], [9.703, 5.047, 1.407], [8.65, 0.48, 9.647], [1.894, 8.659, 6.505], [7.729, 10.699, 13.787], [1.157, 11.645, 10.144], [5.847, 13.504, 7.08], [6.02, 5.547, 11.102], [0.412, 12.799, 1.969], [2.006, 13.739, 3.639], [12.659, 4.664, 7.951], [10.106, 5.358, 10.648], [12.836, 0.363, 1.891], [5.36, 7.926, 8.119], [2.621, 5.578, 1.75], [3.942, 8.106, 5.26], [4.559, 6.034, 13.003], [8.485, 6.576, 14.079], [9.132, 12.286, 10.436], [0.225, 2.281, 1.575], [4.215, 11.585, 1.239], [4.105, 5.574, 5.312], [0.507, 13.997, 5.601], [7.204, 13.09, 13.251], [2.506, 11.093, 6.563], [6.852, 11.302, 10.011]], "Ge": [[9.304, 13.603, 0.279], [6.347, 13.665, 9.557], [7.994, 5.119, 3.254], [6.344, 10.388, 1.681], [0.436, 2.444, 8.26], [0.774, 5.744, 3.355], [1.546, 11.511, 12.606], [8.139, 3.152, 0.924], [7.03, 2.628, 6.077], [13.98, 2.556, 5.246], [4.801, 5.477, 7.734], [9.388, 1.715, 11.651], [1.129, 4.98, 11.453], [10.608, 9.373, 8.937], [3.391, 7.743, 2.863], [11.401, 6.616, 7.144], [3.682, 2.77, 10.542], [0.862, 6.628, 0.228], [9.959, 8.761, 3.557], [13.339, 6.071, 9.994], [11.423, 11.089, 12.887], [5.714, 7.98, 2.105], [8.19, 5.068, 12.182], [2.201, 13.873, 9.996], [6.572, 14.066, 3.639], [6.214, 6.019, 0.671], [14.043, 7.779, 2.178]], "Te": [[5.411, 13.925, 0.872], [1.766, 9.68, 2.34], [9.059, 7.624, 7.785], [6.54, 10.967, 7.389], [4.49, 0.018, 11.355], [2.597, 0.727, 7.645], [9.158, 3.9, 5.211], [7.013, 7.287, 4.327], [11.645, 6.842, 4.612], [6.258, 8.086, 10.605], [1.536, 7.549, 12.05], [3.968, 10.452, 13.062], [1.472, 5.255, 5.82], [13.481, 10.521, 4.648], [12.08, 13.285, 11.628], [1.016, 1.861, 10.98], [6.591, 3.644, 8.471], [13.063, 8.384, 8.54], [4.83, 2.368, 4.828], [12.915, 4.02, 2.981], [8.202, 0.259, 6.237], [3.404, 3.67, 13.172], [10.778, 11.057, 4.786], [10.329, 11.821, 8.129], [13.694, 10.142, 13.734], [12.234, 0.458, 4.452], [13.244, 4.786, 13.488], [11.629, 8.277, 1.422], [8.959, 1.031, 2.37], [1.527, 13.817, 13.926], [7.294, 11.374, 3.877], [2.572, 4.881, 8.931], [9.974, 9.323, 11.478], [12.402, 0.776, 8.077]]}}, "run_times": ["melt and quench on a learned NEP in LAMMPS, and an anneal on PET-MAD-S 1.6, 6 runs (97 to 103 atoms): 1,063 to 1,611 s each on 4 vCPUs (AMD EPYC).", "r²SCAN+rVV10 relaxation in VASP, 6 runs (97 to 103 atoms): 458 to 774 s each on 16 vCPUs (AMD EPYC, Intel Xeon).", "r²SCAN response to a field in VASP, 3 runs (97 to 103 atoms): 2,236 to 4,884 s each on 16 vCPUs (AMD EPYC, Intel Xeon).", "r²SCAN+rVV10 elastic constants in VASP, 6 runs (97 to 103 atoms): 648 to 1,539 s each on 16 vCPUs (AMD EPYC).", "HSE06 levels in VASP, 4 runs (97 to 103 atoms): 149 to 473 s each on 16 vCPUs (AMD EPYC, Intel Xeon).", "r²SCAN optical spectrum in VASP, 4 runs (97 to 103 atoms): 702 to 996 s each on 16 vCPUs (AMD EPYC).", "r²SCAN+rVV10 force constants in VASP, 2 runs (103 atoms): 513 to 753 s each on 16 vCPUs (AMD EPYC, Intel Xeon).", "r²SCAN response to a field in VASP, with no result: 93 s on 16 vCPUs (AMD EPYC)."]}